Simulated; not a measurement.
{"formula": "BaCa2MgSi2O8", "space_group": "P-3", "property": "point defect", "of": {"defect": "La on Ca's site"}, "method": {"name": "r²SCAN supercell at one k-point, searched from several starting structures in PBEsol, corrected for its size, and set against HSE06's band edges", "program": "VASP 6.6.1, with our DFT code for the band edges and the permittivity, and pydefect 0.10.1 for the correction", "known_error": "Twenty donors' levels were 0.15 eV from measured ones on average, but the seven deeper than 0.1 eV were 0.4 off and the worst 1.4; formation energies were 0.5 eV off for Schottky and Frenkel pairs, nearly all in halides, and a like calculation of neutral oxygen vacancies was 0.8 eV off."}, "notes": ["Charges from +1 to −3 were calculated, in a supercell of 112 atoms whose images lie 10.9 Å apart. There, at one mean-value k-point, away from Γ, VASP relaxed 21 defect structures with PBEsol, and then, with r²SCAN, the best at each charge that the defect held. A relaxation stops, often at its first step in the second functional, once it is predicted to gain under 4 meV more in the first or 8 meV in the second, and that gain is counted. One that runs out of steps may have up to 50 meV left. The size correction (after Kumagai and Oba) uses a static permittivity of 10.2 to 13.8 by axis.", "Where La has a partly filled d or f shell, its levels are less sure, since r²SCAN misplaces such a shell.", "The remaining notes are on the crystal's structure and ground state.", "The gap in r²SCAN is typically 20 to 30% too narrow, by our tests."], "caution": "Some of these results are doubtful; see the notes after them.", "structure": {"cell": {"a": 5.425, "c": 6.8}, "sites": [["Ba", "1a", 0, 0, 0], ["Ca", "2d", "1/3", "2/3", 0.3407], ["Mg", "1b", 0, 0, 0.5], ["Si", "2d", "1/3", "2/3", 0.7727], ["O", "2d", "1/3", "2/3", 0.0085], ["O", "6g", 0.1163, 0.3544, 0.6752]], "relaxed_in": "r²SCAN", "starting_structure": "a measured one from the Crystallography Open Database"}, "values": {"host_band_gap_eV": 6.93, "stable_charges": [1, 0], "further_charges_may_be_stable": true, "transition_levels": [{"charges": "+1/0", "above_valence_band_eV": null, "below_conduction_band_eV": null}], "formation_energy_with_fermi_level_at_valence_band_top_eV": {"+1": -3.85, "0": null, "-1": 8.88, "-2": 15.26, "-3": 22.43}, "formation_energy_with_fermi_level_in_mid_gap_eV": -0.38, "growth_for_these_energies": {"favours_the_defect": "most", "chemical_potentials_from_elements_at_0_K_eV": {"La": -2.12, "Ca": -1.72}, "in_equilibrium_with": ["elemental Si", "solid Ba₃CaSi₂O₈ from Alexandria", "solid MgO from the Materials Project", "solid CaLa₄Si₃O₁₃ from the Materials Project"]}, "unpaired_electrons": {"+1": 0, "0": 1}}, "ground_state": {"method": "r²SCAN", "program": "our DFT code", "energy_above_hull_meV_per_atom": 0, "magnetic_order": "none"}, "notes_on_the_results": {"notes": ["Aligned by the mean electrostatic potential, HSE06's valence-band top lies 0.79 eV below r²SCAN's, and its conduction-band bottom 0.15 eV above r²SCAN's, whose gap is 5.99 eV with the supercell's settings. Unless it is said below, a deep level stays put while those edges move, so its depth changes by that edge's shift.", "It isn't known whether the defect can turn negative.", "At a charge of +1, it has 7 O at 2.27 to 2.72 Å, where Ca had 7 O at 2.26 to 2.73 Å. At a charge of 0 the defect has the localised electron. 99% of its orbital is on one La. The La's 10 bonds to O, of 2.27 to 2.99 Å, lengthen by between 0.00 and 0.16 Å.", "At a charge of −3 it or the atoms near it can rearrange, but the best such structure that was found misses being stable by 0.30 eV where it comes nearest: it has 7 O at 2.35 to 2.89 Å, where Ca had 7 O at 2.26 to 2.73 Å (of which 1 O is now 2.99 Å away), and lies 0.3 Å off the site, and one O atom has moved 1.2 Å off its site.", "The following capture's numbers are only for information, and aren't settled, since the energy of one of its two charges isn't. At a charge of 0 the defect can capture a hole from the valence-band top, which frees 5.17 eV. The atoms then move, by 2.1 amu^½ Å in mass-weighted distance, and give 1.06 eV to phonons, so the emission peaks at 4.11 eV. Of that relaxation, 0.40 eV is the correction for the cell's size, mostly for the ions' polarisation beyond it. The motion and its forces are only those within the cell. By the forces that set off that motion, the phonons' mean energy is 71 meV, and so the Huang–Rhys factor is 15. That makes the band 0.65 eV wide at half its height in the cold, and 0.69 eV at 300 K. The two states' parabolas cross 4.0 eV up, which is the classical barrier to capture without light. Any error in HSE06's gap passes into these energies.", "At a charge of 0 the electron settles on La, whose empty 4f levels r²SCAN puts too low, so that charge's energy and levels aren't settled.", "These numbers aren't settled, and are only for information. With the Fermi level at the valence-band top, the formation energy came out at 1.32 eV at a charge of 0. A localised carrier's energy is from an orbital of the distorted cell without it, and moves with its band edge from r²SCAN to HSE06. Counted from the valence-band top, the runs put the level (+1/0) at 5.17 eV.", "O₂ is taken as no richer than at 1000 K and 1 bar, and all else is at 0 K. With the Fermi level less than 3.85 eV above the valence-band top its energy is below zero, so it would form until it had pushed the Fermi level back.", "Only the nearest neighbours are listed, so longer bonds may be left out. HSE06 often makes so wide a gap too narrow, by a few tenths of an eV or, in the widest, by over 2 eV, so levels may lie further from one edge or both than is given, and one just inside the true gap may be missed. The edges' error also passes into the formation energies of charged states, and of those with a shallow or localised carrier.", "The remaining notes are on the crystal's structure and ground state.", "Learned potentials relaxed some other structures of this formula and put them higher, and DFT didn't calculate them, so one may still be lower."]}, "run_times": {"this_property": ["Our DFT code, r²SCAN single point (14 atoms, 72 k-points): 8 s on 4 vCPUs (AMD EPYC).", "Our DFT code, HSE06 single point with band energies (14 atoms, 36 k-points, bands at 1 k-point): 34 s on 16 vCPUs (AMD EPYC).", "Our DFT code, r²SCAN single point with band energies (14 atoms, 135 k-points, bands at 4 k-points): 8 s on 4 vCPUs (AMD EPYC).", "Our DFT code, r²SCAN DFPT Γ-point phonons, permittivity and Born charges with their ground state (14 atoms, 72 k-points, further k-points of its own for the field's response): 18 s on 16 vCPUs (AMD EPYC).", "pydefect, finite-size charge corrections, 28 runs: 2 to 3 s each on 4 vCPUs, summing to 68 s.", "Its runs, timed or not, include those on the perfect crystal, and any on an element, but not those behind its hull of competing phases."]}}